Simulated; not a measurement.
{"formula": "CaRu2Ge2", "space_group": "I4/mmm", "property": "surface energy and work function", "of": {"face": "(0 0 1)", "termination": "half a plane of Ca, with Ge at 1.33 Å beneath it as cut"}, "method": {"name": "r²SCAN on a slab", "program": "dft", "known_error": "In our r²SCAN tests, work functions were 0.2 eV too low on average and up to 0.7 (37 faces of 16 crystals), and five elements' mean surface energies within 21% of measurement; compounds' are untested."}, "notes": ["The surface stress is rough: in our test on one face of a metal, it went from 0.8 to 1.9 N/m with the mesh and the thickness.", "The cut leaves half of one plane on each side, and a face that ends in a whole plane can have very different values.", "The cut breaks 22.1 Ca–Ge (3.29 Å), 22.1 Ca–Ru (3.27 Å) and 5.5 Ge–Ge (2.66 Å) bonds per nm², for the two new faces together.", "The slab is bare and stoichiometric. A learned potential (PET-OMat) chose its cut and starting positions, from which r²SCAN relaxed it. A reconstruction may have been missed, and no other thickness was tried."], "caution": "The crystal's structure or ground state is in some doubt; see the notes after the results.", "structure": {"cell": {"a": 4.259, "c": 9.948}, "sites": [["Ca", "2a", 0, 0, 0], ["Ru", "4d", 0, 0.5, 0.25], ["Ge", "4e", 0, 0, 0.3662]], "relaxed_in": "r²SCAN", "starting_structure": "a calculated one from the Materials Project", "slab": {"atoms": 30, "thickness_A": 14.9, "surface_cell": {"a": 6.02, "b": 6.02, "gamma": 90.0}}}, "values": {"surface_energy_J_per_m2": 1.1, "work_function_eV": 2.51, "tensile_surface_stress_averaged_over_directions_N_per_m": 1.0, "outer_atoms_move_out_from_slab_middle_A": {"Ca": -0.37}}, "ground_state": {"method": "r²SCAN", "program": "dft", "energy_above_hull_meV_per_atom": 0, "magnetic_order": "none"}, "notes_on_the_results": {"notes": ["Another cut of this face gives 1.18 J/m², as the mean of its two sides.", "The remaining notes are on the crystal's structure and ground state.", "Learned potentials relaxed some other structures of this formula and put them higher, and DFT didn't calculate them, so one may still be lower."]}, "run_times": {"this_property": ["The learned potential PET-OMat, first guess at the structure, which DFT may not use (5 atoms): 9 s on 4 vCPUs (AMD EPYC).", "The learned potential PET-OMat, screening and relaxations of candidate slabs, 3 runs (at most 112 atoms): from 48 s (1 face) to 1.9 min (12 faces) on 16 vCPUs (AMD EPYC), summing to 3.6 min.", "r²SCAN relaxation in a fixed cell, 5 runs (cell with vacuum): from 12 s (15 atoms, 81 k-points, 4 steps) to 57 s (30 atoms, 45 k-points, 6 steps) on 16 vCPUs (AMD EPYC), summing to 3.0 min.", "r²SCAN single point, 4 runs: from 35 s (5 atoms, 2,873 k-points) to 49 s (5 atoms, 2,275 k-points) on 4 vCPUs (AMD EPYC), summing to 2.7 min.", "r²SCAN single point, 6 runs: from 17 s (10 atoms, 1,134 k-points) to 85 s (30 atoms, 81 k-points, cell with vacuum) on 16 vCPUs, summing to 4.5 min.", "Together these used 3.2 vCPU-hours.", "These runs were for 5 cuts of its faces together."]}}